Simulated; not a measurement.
{"step": "HCHO* → HCO* + H*", "covered_by": "C2H5*, 6 in the cell, or 5.9 a nm²", "face": "Ru(0001)", "about": "Part of a network of reactions for the thermal atomic layer deposition of Ru on itself. The slab was cut from the crystal at rev-vdW-DF2's lattice (a = 2.711, c = 4.276 Å), and is 6.4 Å thick, with its lowest 50% of atoms held. In rev-vdW-DF2's tests of this slab with Cl, CO and an adatom, a finer k-mesh than the energies' moved an energy of adsorption by up to 0.01 eV (0.5%), a wider cell (where the site was the same) by 0.01 eV (0.6%), and more held layers by 0.07 eV (3.3%), where the percentages are of those energies' mean size.", "method": "Plane-wave PAW DFT in our DFT code. rev-vdW-DF2 made the structures and vibrations, from starts that learned potentials proposed, and r²SCAN+rVV10, optB88-vdW and RPBE are single points on those structures. optB88-vdW is close kin to rev-vdW-DF2, so their agreement shows little. RPBE has no dispersion, so it binds large fragments too weakly, to the slab and to each other. A star marks what is adsorbed. Energies are electronic, with no zero-point energy unless they say so. PET-MAD ran with D3 dispersion. The slab is Ru64, with its lowest 32 atoms held, in a cell of 1.02 nm² by 25 Å, with a dipole correction. Its k-mesh is 2×2 shifted for structures and 3×3 shifted for energies, which are extrapolated from a Gaussian smearing of 0.2 eV. Each energy had a search for lower electronic states. rev-vdW-DF2's also tested for a magnet, and the other methods have spin only where it found one. In a bond or a structure the slab's atoms are marked (s) and the layer's (l), and z is from the slab's highest atom under the layer alone. Atoms count as bonded within 1.22 times the sum of their covalent radii plus 0.1 Å, and hollows of different stacking aren't told apart. Wavenumbers are with the slab held still, so by the reduced mass the stretch of a bond to one of its atoms is too low, by up to about half where that atom is much the lighter. The layer is held still too, so the stretch of a heavy atom's bond to one of its light atoms can be several times too low. The layer's copies are spectators, and whatever the equation names is added to them. Every structure has that same count, which stay whole on the slab but are arranged anew, and its energy is taken against the layer alone, as its own search arranged it, which needn't be the lowest way. What is added can squeeze the spectators into the rest of a small cell, which can cost more than on a wide face at this coverage. Only a metal atom that is added, bare or in a complex, may bond to spectators, and not if one of its ligands is their like. Any other bond to one counts as another species, and so as another step. Whether such a layer would form, or last at a process's temperature, isn't tested here. Each reactant and product is at its lowest found, in a cell of its own with the whole layer.", "the_layer_alone_in_rev-vdW-DF2": {"copies_by_their_bonds": {"C to 3 Ru; H to 1 Ru": 2, "C to 1 Ru": 2, "C to 3 Ru; H to 1 Ru (×2)": 1, "C to 2 Ru; H to 1 Ru": 1}}, "search": "The learned potential PET-MAD began 18 scans and 40 guesses with the bonds half made, tried tops in 64 further arrangements of the spectators, and refined the lowest. DFT tried 3 of its lowest paths, and a lower one may exist. Moves between sites, of the spectators too, are taken to be faster than the step.", "known_errors": ["Against 15 barriers of small molecules on Ru, Rh, Ir and NiAl, derived from measurements (three are those of functionals that match molecular beams, one of them RPBE), the mean absolute error was 0.41 eV (46% of the mean size) in rev-vdW-DF2, 0.50 (55%) in r²SCAN+rVV10, 0.35 (39%) in optB88-vdW and 0.16 (18%) in RPBE. On average rev-vdW-DF2 put the 7 from the gas 0.56 eV (77%) too low, the 5 splittings on the surface 0.29 eV (31%) too low and the 3 recombinations 0.28 eV (22%) too high. In rev-vdW-DF2, 29 differences between them of over 0.2 eV (0.87 on average) were 58% off, and 86% had the right sign. So rev-vdW-DF2 missed our pass mark (0.2 eV and 25%, with differences under 50% off and 85% right in sign). RPBE met it. Trends between faces are barely tested. No measured case had a halogen, a precursor or a large ligand, or was on Mo or a silicide.", "That check is of clean faces. Among spectators only two values were checked, water's binding among O on Ru and CO's barrier to burning among O on Rh (with 0.44 of a layer, against the measured 0.5), and the mean absolute error was 0.18 eV (20% of the mean size) in rev-vdW-DF2, 0.33 (37%) in r²SCAN+rVV10, 0.18 (21%) in optB88-vdW and 0.27 (30%) in RPBE. These are too few for a pass.", "A lower arrangement may exist. A fragment that is no step's reactant has seldom had such a start.", "Of 161 random states and tops on covered faces, a search twice as long from another seed found one lower by over 0.1 eV for 29 (18%), by 1.12 eV at most, and only a higher one for 25. It found one for 1 of the 2 that had none.", "In 14 random cases with no spin in the narrower cells, VASP's r²SCAN+rVV10 gave the saddles' heights over their two ends within 0.008 eV of this program's on average (1.0% of their mean size), and 0.04 eV at worst."], "outcome": "The top is a saddle that was converged on DFT's forces, with a negative curvature along its mode. DFT relaxations from its two sides gave the structures before and after it. Those could stop at 0.05 eV/Å, so either may be a shelf and no true minimum.", "top_above_the_reactants_eV": {"covered": {"rev-vdW-DF2": 0.19, "r²SCAN+rVV10": 0.15, "optB88-vdW": 0.22, "RPBE": 0.29, "range": "0.14 eV, 66% of their mean size (0.07 eV without RPBE)"}, "clean": {"rev-vdW-DF2": 0.13, "r²SCAN+rVV10": 0.1, "optB88-vdW": 0.21, "RPBE": 0.14}}, "top_above_the_free_molecule_eV": {"covered": {"rev-vdW-DF2": -0.63, "r²SCAN+rVV10": -0.78, "optB88-vdW": -0.62, "RPBE": 0.43, "range": "1.21 eV, 197% of their mean size (0.16 eV without RPBE)", "signs": "differ, but only by RPBE's"}, "clean": {"rev-vdW-DF2": -1.27, "r²SCAN+rVV10": -1.51, "optB88-vdW": -1.15, "RPBE": -0.45}}, "top_above_the_products_eV": {"covered": {"rev-vdW-DF2": 0.57, "r²SCAN+rVV10": 0.63, "optB88-vdW": 0.47, "RPBE": 0.57, "range": "0.16 eV, 29% of their mean size (0.16 eV without RPBE)"}, "clean": {"rev-vdW-DF2": 0.55, "r²SCAN+rVV10": 0.6, "optB88-vdW": 0.54, "RPBE": 0.51}}, "reaction_energy_eV": {"covered": {"rev-vdW-DF2": -0.39, "r²SCAN+rVV10": -0.48, "optB88-vdW": -0.25, "RPBE": -0.28, "range": "0.23 eV, 66% of their mean size (0.23 eV without RPBE)", "signs": "agree"}, "clean": {"rev-vdW-DF2": -0.42, "r²SCAN+rVV10": -0.5, "optB88-vdW": -0.33, "RPBE": -0.37}}, "rise_of_the_top_from_the_clean_face_eV": {"rev-vdW-DF2": 0.63, "r²SCAN+rVV10": 0.73, "optB88-vdW": 0.53, "RPBE": 0.88, "range": "0.35 eV, 51% of their mean size (0.20 eV without RPBE)", "signs": "agree"}, "rates": {"about": "By transition-state theory, at kT/h over the highest in free energy of the top and the two sides, with no tunnelling, diffusion or count of equivalent paths. Where two fragments meet, a constant is per site, and is to be multiplied by both coverages. The adsorbate's atoms vibrate harmonically on a rigid slab, with imaginary modes and those under 50 cm⁻¹ raised to that, which understates the entropy of what is loosely bound. They leave out the layer's own vibrations and the entropy of its arrangements.", "°C": [200, 300, 400], "forward": {"rev-vdW-DF2_zero_point_change_to_the_top_eV": -0.15, "rev-vdW-DF2_prefactor_over_the_top_at_300_°C_per_s": "1.1e+13", "log10_rate_constant_per_s": {"rev-vdW-DF2": [12.6, 12.8, 12.9], "r²SCAN+rVV10": [13.0, 13.1, 13.1], "optB88-vdW": [12.2, 12.4, 12.6], "RPBE": [11.5, 11.9, 12.1], "range": [1.5, 1.2, 1.0], "range_without_RPBE": [0.8, 0.7, 0.5]}}, "backward": {"rev-vdW-DF2_zero_point_change_to_the_top_eV": -0.01, "rev-vdW-DF2_prefactor_over_the_top_at_300_°C_per_s": "1.1e+13", "log10_rate_constant_per_s": {"rev-vdW-DF2": [7.0, 8.1, 8.9], "r²SCAN+rVV10": [6.3, 7.6, 8.4], "optB88-vdW": [8.1, 9.0, 9.6], "RPBE": [7.0, 8.1, 8.9], "range": [1.8, 1.4, 1.2], "range_without_RPBE": [1.8, 1.4, 1.2]}}, "from_the_gas": {"about": "Of an ideal gas that is trapped at every collision, and then either leaves or takes this step, on 15 sites a nm². It assumes a free way to where the path begins, which may be a ready hole in the layer, so the real chance may be orders of magnitude lower.", "collisions_per_site_and_s_at_10_Pa": [15000.0, 13000.0, 12000.0], "log10_chance_per_collision_if_the_way_in_is_free": {"rev-vdW-DF2": [0.0, 0.0, 0.0], "r²SCAN+rVV10": [0.0, 0.0, 0.0], "optB88-vdW": [0.0, 0.0, 0.0], "RPBE": [-8.3, -7.5, -6.9], "range": [8.3, 7.5, 6.9], "range_without_RPBE": [0.0, 0.0, 0.0]}}}, "in_rev-vdW-DF2": {"apart": {"HCHO*": "C to 1 Ru; O to 2 Ru", "HCO*": "C to 2 Ru; O to 1 Ru", "H*": "H to 3 Ru"}, "along_the_path": {"before": {"eV_against_the_top_on_the_structures_mesh": -0.09, "parting_C1–H2_Å": 1.23, "bonded": "C to 2 Ru; H to 1 Ru; O to 1 Ru"}, "top": {"eV_against_the_top_on_the_structures_mesh": 0.0, "parting_C1–H2_Å": 1.58, "bonded": "C to 2 Ru; H to 1 Ru; O to 1 Ru"}, "after": {"eV_against_the_top_on_the_structures_mesh": -0.49, "parting_C1–H2_Å": 2.77, "bonded": "C to 2 Ru; H to 3 Ru; O to 1 Ru"}}, "at_the_top": {"bonds_to_the_slab_Å": {"C1–Ru(s)": [2.12, 2.23], "H2–Ru(s)": [1.67], "O4–Ru(s)": [2.07]}, "own_bonds_Å": {"C1–H3": 1.1, "C1–O4": 1.32}, "bader_charge_e": -0.68, "bader_charges_e": {"C1": 0.4, "H2": -0.09, "H3": 0.05, "O4": -1.03}, "work_function_eV": {"the_layer_alone": 3.65, "with_it": 3.98}, "wavenumbers_cm-1": "612i 203 216 288 383 495 631 916 1141 1204 1840 2915", "to_the_nearest_spectators_Å": ["H3–H(l) 2.06", "H3–H(l) 2.10", "H2–H(l) 2.27"], "structure_Å": "C1 0.00 0.00 1.62; H2 -1.55 -0.34 1.61; H3 0.12 -0.66 2.50; O4 0.13 1.29 1.90; Ru(s) -1.42 -0.41 -0.05; Ru(s) 1.23 -0.47 -0.04; Ru(s) -0.04 1.93 -0.07; H(l) -0.04 -2.47 3.47; H(l) 2.10 -1.02 3.11; H(l) -3.25 -0.47 3.11"}}, "notes": ["In RPBE the reactant lies above the free molecule at this structure, so barriers and rates from that state mean little there."], "doubts": ["The barrier to getting through the layer from the gas has no estimate here, and may be what limits this step.", "Some of these results are doubtful; see the notes after them."], "notes_on_the_results": {"doubts": ["In rev-vdW-DF2 1 of 5 starts of HCO* didn't stay as they were. The lowest of those became CO* + H*, 0.79 eV below the given state, which may be short-lived.", "In rev-vdW-DF2 2 of 5 starts of HCO* on the clean face didn't stay as they were. The lowest of those became CO* + H*, 1.00 eV below the given state, which may be short-lived."]}, "run_times": ["a search for a fragment's layers with the learned potential PET-MAD (141 atoms): 2,943 s on 16 vCPUs (AMD EPYC).", "anneals by molecular dynamics, and relaxations with a learned potential, and not DFT (106 atoms): 96 s on one shared H100.", "relaxations with a learned potential, and not DFT (106 atoms): 2 s on one shared H100.", "rev-vdW-DF2 relaxation of a slab in our DFT code, 4 runs (106 atoms): 75 to 113 s each on 16 vCPUs (AMD EPYC).", "rev-vdW-DF2 single point on a slab in our DFT code, with a search for lower electronic states, 3 runs (106 to 110 atoms): 28 to 303 s each on 16 vCPUs (AMD EPYC).", "a search for a fragment's poses with the learned potential PET-MAD (68 atoms): 86 s on 16 vCPUs (AMD EPYC).", "a search for a step's saddles with the learned potential PET-MAD, 2 runs (68 to 110 atoms): 425 to 1,620 s each on 16 vCPUs (AMD EPYC, Intel Xeon).", "a search for a fragment's poses among spectators with the learned potential PET-MAD (110 atoms): 648 s on 16 vCPUs (AMD EPYC).", "rev-vdW-DF2 search for a saddle and its ends in our DFT code, with the learned potential PET-MAD choosing the steps (110 atoms): 770 s on 16 vCPUs (AMD EPYC).", "r²SCAN+rVV10 single point on a slab in our DFT code, with a search for lower electronic states, 2 runs (106 to 110 atoms): 183 to 348 s each on 16 vCPUs (AMD EPYC, Intel Xeon).", "optB88-vdW single point on a slab in our DFT code, with a search for lower electronic states, 2 runs (106 to 110 atoms): 52 to 58 s each on 16 vCPUs (AMD EPYC).", "RPBE single point on a slab in our DFT code, with a search for lower electronic states, 2 runs (106 to 110 atoms): 40 to 145 s each on 16 vCPUs (AMD EPYC, Intel Xeon).", "rev-vdW-DF2 force constants of an adsorbate by finite differences in our DFT code (110 atoms): 331 s on 16 vCPUs (AMD EPYC)."]}